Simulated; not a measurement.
{"formula": "La3Au2Si4", "space_group": "C2/m", "property": "relaxed structure and formation energy", "method": {"name": "r²SCAN", "program": "our DFT code", "known_error": "On alloys and other crystals with few anions or none in our tests, it missed measured formation enthalpies by 0.05 eV per atom and volumes by 1.5% on average. Its competing phases and elements may have used any of our builds. Put on one zero, their energies agreed within 0.13 meV per atom in nine of ten, but about one magnetic run in fifty ended in another state."}, "notes": ["A learned potential took the relaxation's first steps, and DFT finished it. No distortion of lower symmetry was looked for, except any that an order of spins or orbitals brings, so the crystal may be unstable against one.", "The values with spin–orbit coupling rest on a further run, with no atom moved. All the others leave it out. In our tests on six compounds, our DFT code and VASP differed by 0.01 eV per atom on average in the coupling's effect on the formation energy.", "The hull is built from a list of measured and predicted phases of these elements, in the same method. Most of those were relaxed by a learned potential and then loosely by DFT, which in a few left the potential's cell as it was.", "In our tests the cohesive energies of 22 transition metals missed by 0.4 eV per atom on average, and a compound carries its elements' errors in proportion.", "The states at the Fermi level are averaged over about 0.1 eV.", "A label such as La1 counts that element's sites, in the structure's order.", "The formation energy is relative to double hcp La, fcc Au and diamond Si.", "Our list of phases has no other structure of this formula, so none was compared."], "values": {"formation_energy_eV_per_atom": -0.917, "energy_above_hull_meV_per_atom": 1, "cohesive_energy_eV_per_atom": 5.06, "band_gap_eV": 0.0, "states_at_fermi_level_per_eV_per_atom": 0.48, "unenhanced_sommerfeld_coefficient_mJ_per_K2_per_mol_of_atoms": 1.13, "density_g_per_cm3": 7.45, "volume_Å3_per_atom": 22.87, "magnetic_order": "none", "formation_energy_with_spin_orbit_eV_per_atom": -0.938, "band_gap_with_spin_orbit_eV": 0.0, "states_at_fermi_level_with_spin_orbit_per_eV_per_atom": 0.48, "dimensions_of_bonding": 3, "is_polar": false, "nearest_neighbours_Å": {"Si–Si": 2.39, "Au–Si": 2.46, "La–Si": 3.23}, "neighbours": {"La1": "8 Si (2 at 3.27, 2 at 3.29 and 4 at 3.30 Å) and 4 Au at 3.31 Å", "La2": "8 Si at 3.23 to 3.34 Å and 4 Au (1 at 3.25, 1 at 3.29 and 2 at 3.31 Å)", "Au": "3 Si (1 at 2.46 and 2 at 2.47 Å) and 6 La (1 at 3.25, 1 at 3.29 and 4 at 3.31 Å)", "Si1": "1 Si at 2.39 Å, 2 Au at 2.47 Å and 6 La (2 at 3.26, 3 at 3.29 and 1 at 3.34 Å)", "Si2": "2 Si at 2.44 Å, 1 Au at 2.46 Å and 6 La (1 at 3.23, 1 at 3.27 and 4 at 3.30 Å)"}, "lowest_mixture_of_other_formulas": [{"formula": "La2AuSi3", "space_group": "Fmmm", "share_of_atoms": 0.667, "formation_energy_eV_per_atom": -0.906, "structure_is_from": "Alexandria"}, {"formula": "LaAuSi", "space_group": "P6_3/mmc", "share_of_atoms": 0.333, "formation_energy_eV_per_atom": -0.94, "structure_is_by_analogy": true}], "energy_above_that_mixture_meV_per_atom": 1}, "structure": {"cell": {"a": 11.426, "b": 4.28, "c": 8.519, "beta": 98.94}, "sites": [["La", "2a", 0, 0, 0], ["La", "4i", 0.3364, 0, 0.3302], ["Au", "4i", 0.3878, 0, 0.7207], ["Si", "4i", 0.0543, 0, 0.3912], ["Si", "4i", 0.2777, 0, 0.9471]], "relaxed_in": "r²SCAN", "before_relaxation": {"source": "a calculated one from the Alexandria database", "space_group": "C2/m", "cell": {"a": 11.397, "b": 4.293, "c": 8.536, "beta": 99.72}, "sites": [["La", "2a", 0, 0, 0], ["La", "4i", 0.3369, 0, 0.3294], ["Au", "4i", 0.387, 0, 0.7202], ["Si", "4i", 0.0535, 0, 0.3914], ["Si", "4i", 0.277, 0, 0.9471]]}}, "notes_on_the_results": {"notes": ["The relaxed crystal is itself among the listed phases, one from Alexandria.", "No lower state came from starting with parallel or opposed spins."]}, "run_times": {"relaxation_and_ground_state": ["The learned potential PET-MAD, first guess at the structure, which DFT may not use (9 atoms): 19 s on 4 vCPUs (AMD EPYC).", "Our DFT code, r²SCAN single point, 4 runs (9 atoms): from 14 s (162 k-points, light settings) to 18 s (192 k-points, light settings) on 4 vCPUs (AMD EPYC), summing to 66 s.", "Our DFT code, r²SCAN single point, 9 runs: from 8 s (9 atoms, 162 k-points, spin-polarised, light settings) to 24 s (18 atoms, 96 k-points, spin-polarised, light settings) on 16 vCPUs (AMD EPYC), summing to 1.9 min.", "Our DFT code, r²SCAN relaxation, 2 runs (9 atoms): 11 s (200 k-points, 5 steps) and 13 s (480 k-points, 4 steps) on 16 vCPUs (AMD EPYC).", "Our DFT code, r²SCAN single point with band energies (9 atoms, 243 k-points, bands at 324 k-points): 15 s on 16 vCPUs (AMD EPYC).", "Our DFT code, r²SCAN single point with density of states (9 atoms, 108 k-points, 864-point k-mesh for the density of states): 7 s on 16 vCPUs (AMD EPYC).", "Our DFT code, r²SCAN+SOC single point with density of states (9 atoms, 108 k-points, 864-point k-mesh for the density of states): 43 s on 16 vCPUs (AMD EPYC).", "Together these used 60 vCPU-minutes."]}}